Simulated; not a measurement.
{"formula": "Li2USnCl8", "space_group": "P-1", "property": "orbital make-up of the electronic states", "method": {"name": "r²SCAN+U (U = 1 eV on uranium), with Löwdin's projections of the states", "program": "dft", "known_error": "We haven't tested it with a U on an f shell, and without a U another choice of orbitals often changes a share by 10 to 60% of itself, and typically moves a centre by 0.1 eV, or by 0.3 for an early metal's d and 0.7 for a metal's p."}, "notes": ["The DFT code projects the states on free atoms' orbitals, made orthogonal by Löwdin's method, and our own script averages over energy, so counts and shares are approximate.", "A shell's centre is the mean energy of the middle 80% of its filled states, over all its element's atoms, and its marks are the means around their 10% and 90% points. Its count includes its share of the bonds, so a formally empty shell has one too.", "Energies are from the valence-band top, and states are counted down to −12 eV, or −17 for U 6d, Sn 5s, Sn 5p and Cl 3p. A shell may have gaps between its marks, so its centre is a mean and needn't be a level. Weight in a distant band can pull a mark far out, and the centre too.", "The U lowers the filled states of the shell that it acts on and raises the empty ones, so these figures depend on its size.", "In reality the 5f states of U are much changed by spin–orbit coupling and by correlation, which are left out, so their figures are only a rough guide.", "The shares of the highest filled and the lowest empty state are means over any states that are degenerate with them. Those within 0.3 eV can differ, since a flatter band nearby can outweigh that state.", "The rest of the states lies in shells that aren't named, such as most elements' outer s, or in no orbital, as between the atoms. Most metals' empty p shells aren't projected on, so their neighbours' counts and shares take in part of that weight.", "The d shell of U is wide enough to take in part of the neighbours' states, so its weight in the filled states can be too high.", "These states are calculated without spin–orbit coupling, which would split Sn 5p.", "The remaining notes are on the crystal's structure and ground state.", "The ground state's moments on uranium are the spins alone, without the orbital moments that spin–orbit coupling brings. The real moments on uranium, and their order, may be quite different, or they may vanish.", "In our tests on UO₂, CeO₂ and CeF₃, the gap in r²SCAN+U was about 1 to 3 eV too narrow (against the measured gaps in Chen and Kaltsoyannis, J. Phys. Chem. C 126, 11426, 2022; Lukens et al., Chemical Science, 2023; and Itoh et al., Journal of Luminescence, 2009).", "r²SCAN+U can choose the wrong magnetic order, or give one to a crystal that really has none."], "caution": "The crystal's structure or ground state is in some doubt; see the notes after the results.", "values": {"filled_shells": {"U 6d": {"electrons_per_atom": 2.1, "centre_eV": null, "lower_mark_eV": null, "upper_mark_eV": -2.5}, "U 5f": {"electrons_per_atom": 2.7, "centre_eV": -1.02, "lower_mark_eV": -2.6, "upper_mark_eV": -0.3}, "Sn 5s": {"electrons_per_atom": 2.0, "centre_eV": -4.47, "lower_mark_eV": -6.8, "upper_mark_eV": -0.2}, "Sn 5p": {"electrons_per_atom": 1.2, "centre_eV": null, "lower_mark_eV": null, "upper_mark_eV": -2.5}, "Cl 3p": {"electrons_per_atom": 5.4, "centre_eV": -2.53, "lower_mark_eV": -3.8, "upper_mark_eV": -1.5}}, "shares_within_0.3_eV_of_the_valence_band_top_percent": {"Cl 3p": 51, "Sn 5s": 23, "U 5f": 22, "U 6d": 1, "the rest": 2}, "shares_within_0.3_eV_of_the_conduction_band_bottom_percent": {"U 5f": 92, "Cl 3p": 6, "Sn 5p": 1, "the rest": 1}, "shares_of_the_highest_filled_state_percent": {"Cl 3p": 51, "U 5f": 25, "Sn 5s": 22, "the rest": 1}, "shares_of_the_lowest_empty_state_percent": {"U 5f": 93, "Cl 3p": 5, "Sn 5p": 1, "the rest": 1}, "other_spins_edge_below_the_valence_band_top_eV": 0.14, "other_spins_edge_above_the_conduction_band_bottom_eV": 1.01, "top_and_bottom_have_opposite_spins": false}, "structure": {"cell": {"a": 6.456, "b": 6.639, "c": 8.515, "alpha": 107.36, "beta": 90.18, "gamma": 101.28}, "sites": [["Li", "2i", 0.4523, 0.6398, 0.6715], ["U", "1a", 0, 0, 0], ["Sn", "1b", 0, 0, 0.5], ["Cl", "2i", 0.1114, 0.7726, 0.1783], ["Cl", "2i", 0.1132, 0.7555, 0.7086], ["Cl", "2i", 0.3739, 0.2494, 0.0598], ["Cl", "2i", 0.3992, 0.2645, 0.5533]], "relaxed_in": "r²SCAN+U (U = 1 eV on uranium)", "starting_structure": "a calculated one from the Alexandria database"}, "ground_state": {"method": "r²SCAN+U", "program": "dft", "energy_above_hull_meV_per_atom": 36, "magnetic_order": "ferromagnetic", "kind_of_order_is_decided_in_this_method": false}, "notes_on_the_results": {"notes": ["Part of U 6d lies far down, among the s bands, which pull its lower mark down to −15.0 eV, and can pull its centre too, which comes out at −5.51 eV, so neither is given as a value.", "Part of Sn 5p lies far down, among the s bands, which pull its lower mark down to −14.5 eV, and can pull its centre too, which comes out at −4.78 eV, so neither is given as a value.", "The remaining notes are on the crystal's structure and ground state.", "The magnetic order is undecided, since the lowest states are too close to rank with confidence.", "The gap depends on the order: in r²SCAN+U and on the same k-points, another state, with opposed spins and no net moment, has a gap that is 0.08 eV wider.", "The electrons with a U may settle in several states, and this is the lowest that a search found in this cell."]}, "run_times": {"this_property": ["r²SCAN+U single point with density of states (12 atoms, 48 k-points, 567-point k-mesh for the density of states, spin-polarised): 2.5 min on 16 vCPUs (Intel Xeon)."]}}